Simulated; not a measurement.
{"material": "amorphous SiO₂/largely crystalline HfO₂ with an oxide layer of 50% Li and 50% Lu", "family": "dipole layers between amorphous silica and largely crystalline hafnia", "design": {"dopant": "Li", "codopant": "Lu", "share": 50}, "added_cations_1e14_per_cm2": {"Li": 3.63, "Lu": 3.63}, "method": "Learned potentials made this structure. NEP89 quenched the two films, and PET-MAD relaxed them, and then, with every mass set to 25 u, melted the middle of the stack at 5000 K, held it at 3200 K for 4.5 ps, cooled it to 1400 K in 9 ps and then to 100 K, and relaxed it. r²SCAN at 500 eV (PAW, Γ point, dipole correction) then relaxed it for up to 12 steps, towards 0.12 eV/Å. Atoms tagged 0 stayed where the potentials put them, and those tagged 2 moved as one body. The undoped stacks' and crystalline oxides' values were calculated beforehand in the DFT code, with the same PAW files. A threshold shift is the vacuum step of a blank, which is the same stack with a layer of HfO₂, less this stack's.", "check_against_measurements": "This method missed its check: for six elements, differences between mean shifts were 0.32 V off, where 0.25 was allowed and predicting no change gives 0.44. That supports a large change's direction, and not its size. The other quantities are unchecked. No measured shift was compared for Li. No measured shift was compared for Lu.", "limits": "There is no silicon channel, gate metal or fixed charge, and the layer was put at the interface by hand. The potentials have no explicit long-range electrostatics. PET-MAD's energies favour large dipoles more than r²SCAN's do, so it probably exaggerates differences between layers. The slab's free faces can set its gap. The melt's height is fixed by an assumed volume for each oxide, which the added thickness mostly repeats.", "note": "This is one small glass. Its step scatters from glass to glass by 0.6 to 1.2 V, depending on the layer, so only the mean of many is a prediction. A state's shares are as the DFT code divides it among the atoms, and another division would give other shares.", "zero_of_the_shifts": "The blank only adds HfO₂ to HfO₂, which should shift nothing, yet its vacuum step lies 0.26 ± 0.05 V from that of the stack with no layer, for an unknown cause. So the zero of these shifts is unsure by about that much, and those from the blank were mostly more negative than the measured ones.", "threshold_shift_of_all_cells_V": {"mean": -0.632, "standard_error": 0.084, "cells": 128, "mean_from_the_stack_with_no_layer": -0.367}, "r2SCAN": {"vacuum_step_hafnia_less_silica_eV": -1.075, "slab_gap_eV": 4.183, "highest_filled_state_shares": {"Si": 0.01, "O": 0.95, "Hf": 0.03, "Li": 0.01, "Lu": 0.0}, "lowest_empty_state_shares": {"Si": 0.0, "O": 0.41, "Hf": 0.59, "Li": 0.0, "Lu": 0.0}, "threshold_shift_V": -0.838, "largest_force_left_eV_per_angstrom": 0.11, "dopants": {"Li": {"effective_coordination_number": 3.5, "oxygen_bond_angstrom": 1.986, "share_of_its_oxygens_on_Si": 0.31, "share_of_its_oxygens_on_Hf": 0.69}, "Lu": {"effective_coordination_number": 4.84, "oxygen_bond_angstrom": 2.161, "share_of_its_oxygens_on_Si": 0.88, "share_of_its_oxygens_on_Hf": 0.29}}, "Si_O_Si_bridges": 40, "oxygens_on_one_Si": 17, "O_O_bonds": 0}, "structure_from_the_learned_potentials": {"cell_angstrom": [10.5, 10.5, 28.0], "elements": "Si Si O O O O Si Si O Si Si Si O O Si O O O O O Si Si Si O Si Si O O Si Si O Si O O O O O Si Si O O O O O O O O O O O Si O Si O O O Si O O O Si O O O O O O O O Si Si O O O O O O O O Hf Hf O Hf Hf O O Hf O O Hf Hf O O O Hf O O O O O O O Hf O O Hf Hf Hf Hf O O Hf Hf O O O Hf Hf O O O O O O Hf O O Hf Hf O O O O Hf O O Hf O O O Hf O Hf O O Li O Li O Li O Lu Li O Lu O O Lu O Lu", "tags": "0101000101110111110101010110000011101111000110111011010110100001100110101222221122222221122112121212111111122221122122211121221212122111112211111111111111111111", "positions_angstrom": [[0.085, 1.847, 6.161], [1.078, 8.246, 9.245], [5.733, 1.923, 8.823], [2.635, 3.378, 12.028], [9.48, 2.924, 5.53], [9.494, 8.159, 6.101], [8.336, 3.964, 6.156], [1.123, 10.451, 11.178], [6.788, 7.422, 5.871], [3.259, 2.265, 11.04], [6.876, 1.008, 9.481], [3.563, 0.782, 14.449], [6.843, 3.628, 5.582], [4.181, 4.302, 13.922], [6.136, 8.808, 10.02], [6.124, 5.998, 14.287], [3.664, 6.888, 13.121], [10.113, 0.018, 10.678], [8.656, 5.58, 6.052], [9.453, 6.97, 15.545], [0.212, 9.227, 6.452], [2.736, 3.614, 13.631], [4.4, 2.756, 8.428], [9.392, 3.911, 12.55], [8.275, 7.118, 6.533], [8.64, 7.103, 9.696], [1.757, 9.012, 10.535], [4.267, 8.167, 5.089], [3.259, 9.254, 5.84], [3.869, 7.798, 8.208], [1.657, 8.867, 5.728], [5.261, 3.991, 5.843], [10.119, 2.669, 15.193], [8.549, 5.661, 10.45], [3.993, 6.45, 15.595], [4.216, 2.88, 5.218], [5.42, 9.398, 11.376], [5.534, 0.368, 12.212], [9.934, 8.108, 14.497], [3.6, 3.171, 9.736], [1.594, 2.156, 5.612], [10.28, 0.24, 5.965], [2.362, 7.375, 8.636], [4.93, 7.886, 9.448], [1.14, 10.366, 12.775], [8.092, 7.309, 8.153], [8.328, 1.496, 9.041], [2.188, 1.106, 10.688], [6.92, 0.847, 11.13], [3.715, 9.208, 7.41], [9.702, 4.622, 11.087], [7.562, 8.114, 10.479], [5.203, 6.975, 5.768], [0.536, 5.461, 11.236], [8.313, 3.641, 7.737], [9.284, 1.362, 13.3], [9.121, 2.895, 13.83], [0.012, 2.103, 7.762], [10.214, 7.506, 9.738], [4.516, 6.73, 7.208], [3.172, 1.799, 5.889], [5.078, 5.465, 5.143], [3.427, 1.845, 7.5], [1.605, 4.64, 14.051], [9.842, 3.458, 9.958], [3.462, 0.288, 5.332], [4.916, 3.97, 7.455], [2.545, 2.096, 14.226], [6.53, 9.984, 8.984], [9.313, 2.744, 8.63], [4.518, 5.884, 14.183], [0.502, 9.185, 8.07], [7.219, 6.432, 16.975], [4.337, 4.384, 21.098], [1.861, 2.629, 22.856], [4.67, 6.134, 22.909], [9.92, 2.626, 22.91], [1.861, 6.131, 22.856], [9.065, 8.435, 13.205], [9.27, 6.279, 17.452], [3.227, 9.63, 21.382], [7.11, 9.632, 22.854], [5.815, 7.88, 22.484], [0.563, 4.376, 22.485], [4.337, 0.882, 21.099], [1.809, 7.881, 20.897], [0.562, 7.877, 22.484], [2.468, 10.332, 15.158], [10.007, 9.544, 15.359], [0.566, 0.877, 22.485], [8.478, 9.63, 21.382], [5.076, 7.604, 17.993], [3.106, 0.895, 17.432], [9.59, 0.878, 21.098], [6.377, 0.056, 15.55], [7.06, 7.877, 20.897], [0.62, 2.9, 18.372], [1.861, 9.629, 22.856], [8.286, 6.442, 19.234], [7.111, 6.132, 22.857], [4.813, 1.468, 15.201], [2.645, 9.604, 19.244], [4.452, 2.558, 17.428], [7.733, 3.365, 14.466], [8.056, 1.008, 16.817], [1.612, 7.66, 18.761], [1.982, 4.386, 18.751], [3.226, 6.133, 21.383], [5.812, 0.88, 22.485], [4.669, 9.63, 22.909], [7.107, 2.629, 22.854], [4.24, 9.503, 17.798], [9.226, 9.699, 17.27], [9.92, 6.128, 22.907], [1.81, 4.38, 20.899], [4.118, 10.395, 13.187], [8.476, 2.627, 21.384], [8.477, 6.128, 21.382], [4.667, 2.633, 22.911], [8.283, 9.695, 19.157], [2.998, 2.603, 19.3], [4.89, 9.201, 15.733], [9.587, 4.376, 21.099], [8.373, 2.424, 19.079], [3.227, 2.632, 21.382], [7.059, 0.879, 20.898], [0.627, 5.812, 18.217], [5.812, 4.381, 22.486], [9.451, 2.521, 17.302], [7.057, 4.381, 20.9], [5.687, 9.67, 19.239], [1.81, 0.882, 20.898], [9.588, 7.879, 21.095], [6.856, 7.957, 18.723], [2.579, 8.216, 17.146], [2.95, 6.172, 19.251], [6.873, 0.921, 18.842], [8.82, 4.376, 16.91], [4.338, 7.882, 21.096], [9.92, 9.627, 22.909], [1.719, 1.064, 18.778], [10.264, 8.169, 18.013], [7.078, 4.83, 15.661], [5.652, 2.507, 19.0], [7.35, 9.031, 16.762], [3.835, 8.628, 12.007], [0.998, 7.721, 14.12], [6.902, 3.931, 19.057], [5.85, 3.806, 16.666], [4.074, 6.012, 17.399], [3.226, 4.166, 17.266], [2.916, 8.234, 15.072], [5.859, 7.488, 16.057], [4.656, 1.665, 11.624], [8.655, 10.223, 12.137], [5.559, 0.647, 17.314], [6.616, 0.156, 13.486], [1.575, 6.214, 12.775], [0.121, 0.641, 17.531], [0.59, 0.769, 14.554]]}, "structure_after_r2SCAN": {"cell_angstrom": [10.5, 10.5, 28.0], "elements": "Si Si O O O O Si Si O Si Si Si O O Si O O O O O Si Si Si O Si Si O O Si Si O Si O O O O O Si Si O O O O O O O O O O O Si O Si O O O Si O O O Si O O O O O O O O Si Si O O O O O O O O Hf Hf O Hf Hf O O Hf O O Hf Hf O O O Hf O O O O O O O Hf O O Hf Hf Hf Hf O O Hf Hf O O O Hf Hf O O O O O O Hf O O Hf Hf O O O O Hf O O Hf O O O Hf O Hf O O Li O Li O Li O Lu Li O Lu O O Lu O Lu", "tags": "0101000101110111110101010110000011101111000110111011010110100001100110101222221122222221122112121212111111122221122122211121221212122111112211111111111111111111", "positions_angstrom": [[0.085, 1.847, 6.161], [1.082, 8.271, 9.258], [5.733, 1.923, 8.823], [2.625, 3.479, 11.97], [9.48, 2.924, 5.53], [9.494, 8.159, 6.101], [8.336, 3.964, 6.156], [1.133, 10.542, 11.167], [6.788, 7.422, 5.871], [3.267, 2.354, 11.019], [6.881, 1.014, 9.45], [3.547, 1.021, 14.38], [6.843, 3.628, 5.582], [4.123, 4.562, 13.839], [6.114, 8.839, 10.033], [6.11, 6.242, 14.108], [3.598, 7.126, 13.045], [10.14, 0.139, 10.633], [8.656, 5.58, 6.052], [9.344, 7.213, 15.46], [0.212, 9.227, 6.452], [2.698, 3.84, 13.544], [4.4, 2.756, 8.428], [9.448, 4.094, 12.518], [8.275, 7.118, 6.533], [8.626, 7.151, 9.697], [1.75, 9.058, 10.559], [4.267, 8.167, 5.089], [3.259, 9.254, 5.84], [3.869, 7.798, 8.208], [1.657, 8.867, 5.728], [5.261, 3.991, 5.843], [10.118, 2.928, 15.154], [8.582, 5.696, 10.413], [4.06, 6.759, 15.508], [4.216, 2.88, 5.218], [5.388, 9.487, 11.361], [5.511, 0.466, 12.184], [9.902, 8.345, 14.452], [3.6, 3.238, 9.705], [1.594, 2.156, 5.612], [10.28, 0.24, 5.965], [2.362, 7.375, 8.636], [4.904, 7.92, 9.461], [1.102, 10.524, 12.769], [8.092, 7.309, 8.153], [8.333, 1.489, 9.014], [2.236, 1.156, 10.671], [6.909, 0.904, 11.095], [3.715, 9.208, 7.41], [9.762, 4.693, 11.021], [7.512, 8.107, 10.48], [5.203, 6.975, 5.768], [0.619, 5.51, 11.101], [8.313, 3.641, 7.737], [9.258, 1.581, 13.293], [9.123, 3.127, 13.805], [0.012, 2.103, 7.762], [10.191, 7.598, 9.78], [4.516, 6.73, 7.208], [3.172, 1.799, 5.889], [5.078, 5.465, 5.143], [3.427, 1.845, 7.5], [1.559, 4.876, 13.921], [9.841, 3.463, 9.955], [3.462, 0.288, 5.332], [4.916, 3.97, 7.455], [2.514, 2.338, 14.197], [6.535, 9.987, 8.976], [9.313, 2.744, 8.63], [4.5, 6.139, 14.082], [0.502, 9.185, 8.07], [7.146, 6.731, 16.904], [4.26, 4.793, 21.021], [1.784, 3.038, 22.779], [4.593, 6.543, 22.832], [9.843, 3.036, 22.833], [1.784, 6.54, 22.779], [9.094, 8.613, 13.106], [9.206, 6.612, 17.398], [3.15, 10.04, 21.306], [7.033, 10.041, 22.777], [5.738, 8.289, 22.407], [0.486, 4.785, 22.408], [4.26, 1.291, 21.022], [1.732, 8.29, 20.82], [0.485, 8.286, 22.407], [2.466, 10.595, 15.143], [9.934, 9.787, 15.3], [0.489, 1.286, 22.408], [8.401, 10.039, 21.305], [5.024, 7.976, 17.951], [3.072, 1.294, 17.344], [9.513, 1.287, 21.021], [6.37, 0.365, 15.506], [6.983, 8.286, 20.82], [0.57, 3.267, 18.328], [1.784, 10.038, 22.779], [8.218, 6.821, 19.168], [7.034, 6.541, 22.78], [4.82, 1.736, 15.05], [2.59, 9.993, 19.154], [4.422, 2.949, 17.319], [7.737, 3.638, 14.406], [8.028, 1.356, 16.765], [1.553, 8.035, 18.677], [1.935, 4.77, 18.668], [3.149, 6.542, 21.306], [5.735, 1.289, 22.408], [4.592, 10.039, 22.832], [7.03, 3.038, 22.777], [4.189, 9.884, 17.719], [9.199, 10.075, 17.228], [9.843, 6.537, 22.83], [1.733, 4.789, 20.822], [4.068, 10.542, 13.153], [8.4, 3.036, 21.307], [8.4, 6.537, 21.305], [4.59, 3.042, 22.834], [8.246, 10.104, 19.096], [2.95, 2.994, 19.228], [4.876, 9.524, 15.7], [9.51, 4.785, 21.022], [8.321, 2.824, 19.01], [3.15, 3.041, 21.305], [6.982, 1.288, 20.821], [0.581, 6.181, 18.126], [5.735, 4.79, 22.409], [9.424, 2.88, 17.244], [6.98, 4.79, 20.823], [5.632, 10.071, 19.154], [1.733, 1.291, 20.821], [9.511, 8.288, 21.018], [6.802, 8.341, 18.647], [2.54, 8.536, 17.067], [2.889, 6.557, 19.18], [6.821, 1.324, 18.763], [8.807, 4.716, 16.813], [4.261, 8.291, 21.019], [9.843, 10.036, 22.832], [1.692, 1.459, 18.688], [10.195, 8.517, 17.946], [7.078, 5.165, 15.542], [5.609, 2.921, 18.886], [7.335, 9.353, 16.73], [3.748, 8.782, 11.918], [0.969, 7.927, 14.134], [6.848, 4.35, 18.98], [5.816, 4.126, 16.484], [4.026, 6.396, 17.35], [3.193, 4.552, 17.194], [2.92, 8.504, 14.984], [5.81, 7.802, 16.008], [4.674, 1.788, 11.609], [8.679, 10.437, 12.121], [5.524, 1.023, 17.222], [6.594, 0.3, 13.448], [1.497, 6.474, 12.661], [0.127, 1.0, 17.397], [0.576, 1.007, 14.552]]}, "run_times": ["melt and quench of 2 cells with the learned potential PET-MAD, 64 runs (160 atoms): 1,886 to 5,383 s each on 4 vCPUs (AMD EPYC, Intel Xeon).", "r²SCAN relaxation, 128 runs (160 atoms): 102 to 1,441 s each on 16 vCPUs (AMD EPYC, Intel Xeon).", "HSE06 single point, 4 runs (160 atoms): 375 to 519 s each on 16 vCPUs (AMD EPYC)."]}